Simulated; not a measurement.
{"material": "amorphous Si₅₀Mg₃₉B₁₁ oxide", "family": "silicate glasses and oxynitrides", "design": {"base": "Si", "second": "Mg", "second_percent": 39, "third": "B", "third_percent": 11, "fourth": null, "fourth_percent": 0, "nitrogen": 0}, "nominal_atomic_percent": {"B": 4.31, "Mg": 15.26, "O": 60.86, "Si": 19.57}, "method": "One cell of this glass, which learned potentials quenched from the melt and DFT then relaxed. One cell's values scatter about the glass's. Springs kept the hot anions from pairing. So fast a quench leaves more disorder than a real glass has, and the composition may really crystallise or unmix. VASP then calculated the cells in r²SCAN+rVV10 at one k-point, without spin. A cell counts as relaxed if no force is over 0.15 eV/Å. A learned potential proposes how the ions follow a strain or a field, and directions in which it slides are pinned. That can leave one cell's modulus a fifth too high. The moduli are Voigt's averages, an upper bound. Neighbours are counted within 1.32 times the cation's usual distance to its three nearest anions, and their means are over the cations. The mean bond length averages each kind of bond's median. The formation energy is from the elements' crystals and molecules, whose runs had their own cutoff and k-meshes, with no correction. The electrons' responses are plain r²SCAN's. The spectrum is of independent electrons on a finer mesh, with the empty bands raised by HSE06's shift. Tauc's line is fitted where α is 30,000 to 200,000 per cm, and no gap is given where it ends well below the cells' lowest transitions. The index is at 633 nm, from ε∞ in a finite field, with that spectrum's dispersion.", "check_against_measurements": {"summary": "Against measurements on dense films and bulk glasses of oxides and oxynitrides, this method's mean error, and its root-mean-square error in a change, were: density 1% low and 5% (45 cases); Young's modulus 18% low and 21% (29 cases); index 1% high and 3% (34 cases); dielectric constant κ 3% low and 37% (76 cases); Tauc gap 13% low and 23% (31 cases, and 1 with no value). Over amorphous materials of all sorts, they were 1% high and 2% for 50 bond lengths, and 1% high and 13% for 53 coordination numbers. No formation energy or thermal conductivity was compared.", "properties": {"density": {"bar": "met", "least_change_taken_as_resolved": "12%"}, "Young's modulus": {"bar": "missed, with an error in a change of 21% (23% among films), against a bar of 11% and 64% for predicting no change", "least_change_taken_as_resolved": "26%"}, "refractive index": {"bar": "missed, with an error in a change of 4.1% among films, against a bar of 3.5% and 19% for predicting no change", "least_change_taken_as_resolved": "7%"}, "dielectric constant κ": {"bar": "missed, with an error in a change of 37% (45% among films), against a bar of 15% and 90% for predicting no change", "least_change_taken_as_resolved": "57%"}, "Tauc gap": {"bar": "missed, with an error in a change of 23%, against a bar of 9% and 39% for predicting no change", "least_change_taken_as_resolved": "26%"}, "mean bond length": {"bar": "missed, with an error in a change of 2.7% among films, against a bar of 2% and 22% for predicting no change", "least_change_taken_as_resolved": "4%"}, "mean coordination number": {"bar": "missed, with an error in a change of 13% (15% among films), against a bar of 10% and 69% for predicting no change", "least_change_taken_as_resolved": "17%"}}}, "atoms_in_the_cell": {"B": 6, "Mg": 15, "O": 62, "Si": 19}, "density_g_per_cm3": 2.671, "youngs_modulus_gpa": 69.572, "mean_coordination": 4.175, "mean_bond_length_angstrom": 1.782, "formation_energy_ev_per_atom": -2.907, "bulk_modulus_gpa": 55.816, "shear_modulus_gpa": 26.919, "failures": [], "structure_from_the_learned_potential": {"cubic_cell_side_angstrom": 10.701, "positions_angstrom": {"B": [[0.242, 4.767, 0.914], [2.919, 1.222, 5.731], [4.643, 4.291, 3.119], [8.038, 2.4, 1.148], [3.592, 1.871, 1.383], [4.464, 9.956, 0.109]], "Mg": [[6.865, 0.059, 10.109], [1.319, 10.007, 5.843], [1.67, 4.911, 9.097], [1.145, 1.61, 8.018], [9.603, 3.345, 6.867], [4.934, 3.323, 5.562], [4.525, 6.755, 9.746], [6.184, 1.737, 2.896], [4.052, 10.665, 3.573], [2.936, 5.553, 1.282], [3.55, 10.273, 8.14], [7.868, 7.882, 1.791], [0.282, 7.32, 1.144], [6.336, 5.776, 7.243], [9.952, 10.355, 0.977]], "O": [[4.574, 5.13, 6.237], [9.409, 5.004, 3.791], [7.262, 6.067, 4.843], [8.078, 3.324, 2.222], [8.711, 2.793, 0.036], [2.546, 6.251, 7.427], [7.48, 5.912, 2.308], [1.128, 5.584, 0.298], [8.911, 0.222, 10.125], [5.794, 0.437, 4.463], [3.606, 5.0, 9.995], [6.14, 7.858, 2.913], [2.838, 1.0, 7.033], [8.946, 2.063, 5.522], [2.333, 3.065, 8.968], [7.315, 1.684, 8.849], [10.441, 1.115, 2.057], [4.423, 8.368, 8.607], [9.421, 7.553, 4.673], [3.584, 4.097, 2.373], [9.588, 10.235, 4.435], [5.355, 10.135, 6.965], [0.468, 3.53, 1.316], [5.96, 1.924, 6.581], [1.79, 10.607, 9.173], [3.624, 8.73, 3.037], [5.502, 3.397, 3.707], [0.627, 9.106, 0.478], [0.808, 3.006, 6.407], [4.343, 6.978, 1.029], [8.623, 7.009, 8.205], [1.033, 8.742, 4.151], [5.42, 9.422, 1.061], [3.209, 9.462, 0.358], [0.279, 7.477, 7.261], [4.957, 5.659, 3.443], [8.299, 7.836, 0.016], [9.969, 2.225, 8.495], [9.437, 5.476, 6.305], [9.738, 5.423, 1.259], [3.052, 7.161, 4.967], [1.781, 6.883, 2.478], [4.088, 2.529, 0.28], [10.571, 0.213, 6.677], [7.254, 1.317, 1.291], [6.947, 8.994, 8.827], [5.06, 3.169, 8.671], [2.134, 4.871, 5.116], [6.135, 7.593, 6.652], [10.569, 5.118, 8.514], [7.261, 4.015, 7.425], [1.901, 7.883, 9.361], [4.457, 1.173, 2.164], [3.154, 2.541, 5.269], [7.807, 10.588, 6.264], [2.655, 0.276, 4.795], [2.415, 8.952, 6.959], [6.385, 6.437, 9.257], [4.882, 0.038, 9.832], [1.037, 2.822, 3.719], [9.609, 8.602, 2.345], [2.252, 1.663, 1.599]], "Si": [[9.275, 0.534, 5.772], [7.585, 7.53, 9.335], [6.385, 6.314, 3.502], [1.659, 3.319, 5.116], [0.862, 2.205, 2.214], [1.818, 9.372, 10.158], [4.766, 8.197, 1.942], [8.913, 6.055, 4.911], [6.303, 0.383, 5.997], [3.754, 3.376, 9.653], [5.726, 8.678, 7.702], [10.068, 8.826, 3.89], [3.156, 5.832, 5.927], [9.951, 6.291, 7.686], [1.824, 7.723, 7.735], [2.333, 7.786, 3.663], [6.451, 2.753, 7.964], [8.892, 1.713, 9.513], [8.703, 4.787, 2.355]]}}, "structure_relaxed_by_dft": {"cubic_cell_side_angstrom": 10.672, "positions_angstrom": {"B": [[0.23, 4.744, 0.897], [2.91, 1.237, 5.72], [4.622, 4.262, 3.098], [8.023, 2.367, 1.15], [3.585, 1.875, 1.379], [4.46, 9.941, 0.109]], "Mg": [[6.855, 0.03, 10.09], [1.32, 9.987, 5.829], [1.679, 4.907, 9.075], [1.142, 1.618, 7.998], [9.567, 3.343, 6.837], [4.949, 3.315, 5.541], [4.529, 6.724, 9.73], [6.177, 1.721, 2.895], [4.033, 10.645, 3.568], [2.925, 5.537, 1.283], [3.547, 10.263, 8.131], [7.824, 7.868, 1.796], [0.262, 7.282, 1.141], [6.32, 5.754, 7.208], [9.917, 10.309, 0.98]], "O": [[4.579, 5.114, 6.21], [9.387, 4.995, 3.777], [7.23, 6.025, 4.845], [8.05, 3.301, 2.216], [8.693, 2.766, 0.036], [2.569, 6.238, 7.414], [7.438, 5.89, 2.312], [1.128, 5.566, 0.297], [8.899, 0.201, 10.084], [5.777, 0.428, 4.452], [3.598, 4.989, 9.971], [6.11, 7.841, 2.929], [2.829, 1.008, 7.021], [8.894, 2.066, 5.499], [2.327, 3.057, 8.939], [7.295, 1.672, 8.826], [10.406, 1.093, 2.062], [4.405, 8.338, 8.596], [9.381, 7.537, 4.688], [3.563, 4.057, 2.353], [9.535, 10.206, 4.422], [5.328, 10.11, 6.955], [0.441, 3.504, 1.298], [5.943, 1.914, 6.568], [1.782, 10.586, 9.165], [3.6, 8.721, 3.026], [5.506, 3.392, 3.691], [0.629, 9.071, 0.504], [0.801, 3.011, 6.38], [4.335, 6.956, 1.032], [8.63, 7.034, 8.173], [1.024, 8.72, 4.147], [5.422, 9.397, 1.06], [3.209, 9.437, 0.361], [0.308, 7.453, 7.196], [4.91, 5.644, 3.429], [8.277, 7.832, 0.025], [9.943, 2.227, 8.461], [9.412, 5.453, 6.297], [9.696, 5.41, 1.247], [3.057, 7.161, 4.958], [1.77, 6.854, 2.475], [4.09, 2.521, 0.27], [10.548, 0.226, 6.654], [7.245, 1.276, 1.293], [6.925, 8.976, 8.795], [5.051, 3.18, 8.633], [2.121, 4.884, 5.094], [6.114, 7.571, 6.616], [10.552, 5.123, 8.511], [7.261, 4.002, 7.398], [1.882, 7.864, 9.337], [4.451, 1.174, 2.162], [3.156, 2.558, 5.26], [7.785, 10.556, 6.272], [2.633, 0.297, 4.777], [2.431, 8.95, 6.943], [6.383, 6.415, 9.216], [4.876, 0.05, 9.8], [1.042, 2.828, 3.694], [9.576, 8.555, 2.347], [2.241, 1.654, 1.573]], "Si": [[9.243, 0.538, 5.757], [7.578, 7.518, 9.303], [6.343, 6.29, 3.512], [1.658, 3.327, 5.091], [0.855, 2.191, 2.201], [1.811, 9.346, 10.146], [4.748, 8.181, 1.942], [8.882, 6.033, 4.905], [6.282, 0.375, 5.989], [3.751, 3.368, 9.622], [5.7, 8.649, 7.676], [10.031, 8.798, 3.89], [3.161, 5.826, 5.907], [9.941, 6.285, 7.658], [1.841, 7.712, 7.708], [2.322, 7.769, 3.653], [6.441, 2.745, 7.941], [8.871, 1.694, 9.475], [8.668, 4.769, 2.347]]}}, "run_times": ["melt and quench on the learned potential PET-MAD-S 1.6 (with VASP's single points, to correct its pressure), 6 runs (97 to 102 atoms): 5,078 to 7,104 s each on 4 vCPUs (AMD EPYC).", "r²SCAN+rVV10 relaxation in VASP, 6 runs (97 to 102 atoms): 211 to 591 s each on 16 vCPUs (AMD EPYC, Intel Xeon).", "r²SCAN response to a field in VASP, 4 runs (97 to 100 atoms): 903 to 1,983 s each on 16 vCPUs (AMD EPYC, Intel Xeon).", "r²SCAN+rVV10 force constants in VASP, 4 runs (97 to 100 atoms): 374 to 542 s each on 16 vCPUs (AMD EPYC, Intel Xeon).", "r²SCAN+rVV10 elastic constants in VASP, 6 runs (97 to 102 atoms): 549 to 980 s each on 16 vCPUs (AMD EPYC, Intel Xeon).", "HSE06 levels in VASP, 4 runs (97 to 100 atoms): 110 to 130 s each on 16 vCPUs (AMD EPYC).", "r²SCAN optical spectrum in VASP, 4 runs (97 to 100 atoms): 458 to 660 s each on 16 vCPUs (AMD EPYC)."]}